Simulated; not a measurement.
{"formula": "C9H4Br3N", "space_group": "P2_1/c", "property": "relaxed structure and formation energy", "method": {"name": "r²SCAN+rVV10", "program": "dft", "known_error": "On molecular and organic crystals with hydrogen in our tests, none with a Hubbard U, it put 14 formation energies 0.1 eV per atom below their measured enthalpies, and made volumes 5% too small, on average. Its competing phases and elements may have used any of our builds. Put on one zero, their energies agreed within 0.13 meV per atom in nine of ten, but about one magnetic run in fifty ended in another state."}, "notes": ["The hull is built from a list of measured and predicted phases of these elements, in the same method. Most of those were relaxed by a learned potential and then loosely by DFT, which in a few left the potential's cell as it was.", "The formation energy leaves out zero-point energy, which matters with so much hydrogen.", "The cohesive energy is relative to free atoms, and not to free molecules.", "An organic compound can lie far above the hull and still keep, since its bonds change only over high barriers.", "The groups are judged by their atoms' distances, and leave out bonds to metals.", "A label such as C1 counts that element's sites, in the structure's order.", "The formation energy is relative to graphite, H₂ molecules, N₂ molecules and solid Br₂.", "Our list of phases has no other structure of this formula, so none was compared.", "In a crystal of molecules, the gap in r²SCAN+rVV10 was typically 35 to 45% narrower than by G₀W₀ in our tests."], "values": {"formation_energy_eV_per_atom": 0.083, "energy_above_hull_meV_per_atom": 302, "cohesive_energy_eV_per_atom": 5.09, "band_gap_eV": 2.91, "gap_is_direct": true, "least_direct_gap_eV": 2.91, "density_g_per_cm3": 2.63, "volume_Å3_per_atom": 13.57, "magnetic_order": "none", "covalent_groups_of_non_metals_per_formula_unit": {"C9H4Br3N": 1}, "dimensions_of_bonding": 0, "is_polar": false, "nearest_neighbours_Å": {"C–H": 1.08, "C–N": 1.31, "C–C": 1.37, "C–Br": 1.89}, "neighbours": {"C1, C2 and C7": "1 H at 1.08 Å and 2 C at 1.37 to 1.41 Å (C–C–C 118 to 119°)", "C3, C4 and C9": "2 C at 1.37 to 1.42 Å (120 to 122° apart) and 1 Br at 1.89 to 1.90 Å", "C5": "3 C (2 at 1.41 and 1 at 1.43 Å)", "C6": "1 N at 1.35 Å and 2 C at 1.42 and 1.43 Å", "C8": "1 H at 1.09 Å, 1 N at 1.31 Å and 1 C at 1.41 Å (N–C–C 123°)", "H1, H2, H3 and H4": "1 C at 1.08 to 1.09 Å", "N": "2 C at 1.31 and 1.35 Å (118° apart)", "Br1, Br2 and Br3": "1 C at 1.89 to 1.90 Å"}, "lowest_mixture_of_other_formulas": [{"formula": "C", "share_of_atoms": 0.529}, {"formula": "NH4Br3", "space_group": "Pnma", "share_of_atoms": 0.471, "formation_energy_eV_per_atom": -0.467, "structure_is_by_analogy": true}], "energy_above_that_mixture_meV_per_atom": 302}, "structure": {"cell": {"a": 3.882, "b": 12.164, "c": 19.736, "beta": 97.87}, "sites": [["C", "4e", -0.0027, 0.0411, 0.1956], ["C", "4e", 0.0283, 0.0806, 0.9028], ["C", "4e", 0.0997, 0.52, 0.3726], ["C", "4e", 0.1549, 0.6595, 0.6367], ["C", "4e", 0.1914, 0.5393, 0.7359], ["C", "4e", 0.2796, 0.6414, 0.7067], ["C", "4e", 0.3107, 0.5207, 0.8058], ["C", "4e", 0.409, 0.1976, 0.6923], ["C", "4e", 0.4893, 0.1001, 0.6591], ["H", "4e", 0.0673, 0.6176, 0.2809], ["H", "4e", 0.1153, 0.095, 0.9565], ["H", "4e", 0.2464, 0.0556, 0.3295], ["H", "4e", 0.2459, 0.259, 0.6638], ["N", "4e", 0.4774, 0.7183, 0.7433], ["Br", "4e", 0.2448, 0.7052, 0.0957], ["Br", "4e", 0.3223, 0.6307, 0.4304], ["Br", "4e", 0.31, 0.0833, 0.5657]], "relaxed_in": "r²SCAN+rVV10", "before_relaxation": {"source": "a measured one from the Crystallography Open Database", "space_group": "P2_1/c", "cell": {"a": 3.981, "b": 12.418, "c": 19.946, "beta": 98.67}, "sites": [["C", "4e", 0.0036, 0.0384, 0.1958], ["C", "4e", 0.0252, 0.0808, 0.901], ["C", "4e", 0.0903, 0.5184, 0.3725], ["C", "4e", 0.1515, 0.6576, 0.6381], ["C", "4e", 0.1947, 0.5399, 0.7364], ["C", "4e", 0.2745, 0.6396, 0.7079], ["C", "4e", 0.318, 0.5209, 0.8054], ["C", "4e", 0.4206, 0.1961, 0.6919], ["C", "4e", 0.4932, 0.0996, 0.6597], ["H", "4e", 0.058, 0.6025, 0.2852], ["H", "4e", 0.1026, 0.0942, 0.9466], ["H", "4e", 0.2718, 0.0433, 0.3262], ["H", "4e", 0.285, 0.2473, 0.6667], ["N", "4e", 0.465, 0.7168, 0.7447], ["Br", "4e", 0.2361, 0.709, 0.0981], ["Br", "4e", 0.3149, 0.6259, 0.4294], ["Br", "4e", 0.317, 0.0826, 0.5667]]}}, "measured": ["Measured at an unlisted temperature: a = 3.981 Å, b = 12.418 Å, c = 19.946 Å and β = 98.67° (Acta Crystallographica E, 2010; COD 2228523). The relaxed volume is 5.3% smaller. In the measured cell, the relaxed fractional coordinates put every atom but H within 0.08 Å of its measured place, and every H within 0.22 Å. A measured place of H is often rough, above all where it was found with X-rays, which hardly see H and put it too near the atom that it is bonded to."], "notes_on_the_results": {"notes": ["DFT reaches this structure both by itself and after a learned potential has taken the relaxation's first steps. No distortion of lower symmetry was looked for, except any that an order of spins or orbitals brings, so the crystal may be unstable against one.", "Its volume ends 5% smaller than in the measured structure from which it began. The calculation leaves out thermal and zero-point expansion.", "The strongest bonds, judged by their lengths, form separate C₉H₄NBr₃ groups, and the shortest contact between those is H–H at 2.30 Å. Between atoms other than H it is C–C at 3.41 Å.", "No moments survive from a start with parallel spins.", "The band gap is direct, at a point near k = (0, 0.22, 0). The conduction bands are as low at Γ, to within 0.01 eV. Here k is in the reciprocal axes of the conventional cell."]}, "run_times": {"relaxation_and_ground_state": ["The learned potential PET-MAD, first guess at the structure, which DFT may not use (68 atoms): 35 s on 4 vCPUs (AMD EPYC).", "r²SCAN+rVV10 single point, 2 runs (68 atoms, 10 k-points, spin-polarised): 19 to 24 s each on 16 vCPUs (Intel Xeon).", "r²SCAN+rVV10 relaxation, 5 runs (68 atoms): from 13 s (8 k-points, 8 steps) to 30 s (10 k-points, 11 steps) on 16 vCPUs, summing to 1.8 min.", "r²SCAN+rVV10 single point with band energies, 2 runs (68 atoms, 10 k-points): 14 s (bands at 16 k-points) and 24 s (bands at 48 k-points) on 16 vCPUs.", "Together these used 52 vCPU-minutes."]}}